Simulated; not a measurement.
{"formula": "Y4HfCo5", "space_group": "P4/mmm", "property": "plasma frequency and Fermi velocity", "method": {"name": "r²SCAN", "program": "The DFT code and BoltzTraP2 26.3.1", "known_error": "In our tests on 28 metals, its plasma frequencies missed the measured ones by 13% in the median and were mostly too high, most of all in the magnets Fe and FeSn, at 1.7 and 2.6 times the measured."}, "notes": ["BoltzTraP2 interpolated the bands from 2838 irreducible k-points. The sums over the Fermi surface are at 300 K, without spin–orbit coupling. The plasma frequency is Drude's, unscreened. All electrons are taken to have one mean free path λ, which isn't calculated. Correlations that make electrons heavier are left out.", "These are the figures of the magnetic order that is given, and can change much with that order.", "The remaining notes are on the crystal's structure and ground state.", "r²SCAN puts the magnetic metals Cr, Fe and Co too low in energy beside many of their compounds, so one that has been made can seem unstable, most of all where that element is among its competing phases.", "r²SCAN can give a metal moments that are too large, or that the real one lacks, and can choose the wrong order."], "values": {"plasma_frequency_eV": 2.75, "rms_fermi_velocity_1e5_m_per_s": 3.59, "resistivity_times_mean_free_path_1e-16_ohm_m2": 24.9, "lowest_plasma_frequency_eV": 1.83, "highest_plasma_frequency_eV": 3.11, "resistivity_times_mean_free_path_along_best_axis_1e-16_ohm_m2": 19.5, "resistivity_times_mean_free_path_along_worst_axis_1e-16_ohm_m2": 57.2}, "structure": {"cell": {"a": 3.324, "c": 16.817}, "sites": [["Y", "2g", 0, 0, 0.1962], ["Y", "2g", 0, 0, 0.3986], ["Hf", "1a", 0, 0, 0], ["Co", "1d", 0.5, 0.5, 0.5], ["Co", "2h", 0.5, 0.5, 0.0835], ["Co", "2h", 0.5, 0.5, 0.2956]], "relaxed_in": "r²SCAN", "starting_structure": "a guess, made by putting other elements into a known structure and scaling its cell"}, "ground_state": {"method": "r²SCAN", "program": "dft", "energy_above_hull_meV_per_atom": 30, "magnetic_order": "antiferromagnetic"}, "notes_on_the_results": {"notes": ["The plasma frequency is 3.11 eV in the ab plane and 1.83 along c, with a root mean square of 2.75. On their own k-mesh, these sums have 0.42 states per eV and atom at the Fermi level.", "The resistivity times λ is 19.5 × 10⁻¹⁶ Ω m² in the ab plane and 57.2 along c, with a harmonic mean of 24.9."]}, "run_times": {"this_property": ["r²SCAN single point with band energies, 23 runs (20 atoms, 242 k-points, spin-polarised): from 50 s (bands at 36 k-points) to 3.0 min (bands at 320 k-points) on 16 vCPUs (AMD EPYC), summing to 51 min.", "BoltzTraP2, band interpolation and Boltzmann transport, 6 runs (20 atoms, 26 bands): from 4 s (36 irreducible k-points) to 88 s (2,838 irreducible k-points) on 4 vCPUs (AMD EPYC), summing to 2.0 min.", "Together these used 14 vCPU-hours."]}}